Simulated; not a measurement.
{"material": "amorphous As₃₀Sb₁₅Ga₅Se₅₀", "family": "selector and phase-change alloys", "design": {"base": "Se", "second": "Ga", "second_percent": 5, "third": "Sb", "third_percent": 15, "fourth": "As", "fourth_percent": 30}, "nominal_atomic_percent": {"As": 30.0, "Ga": 5.0, "Sb": 15.0, "Se": 50.0}, "method": "One cell of this glass, which learned potentials quenched from the melt and DFT then relaxed. One cell's values scatter about the glass's. The melts were cooled under a load, which was chosen to bring six trial glasses near their measured densities. So fast a quench leaves more disorder than a real glass has, and the composition may really crystallise or unmix. The cells were relaxed in r²SCAN+rVV10 at one k-point, without spin, first by VASP and then more tightly by our DFT code, which moved this cell's atoms by up to 0.17 Å. The density, the neighbours, the spectrum and HSE06's levels are our DFT code's, of the cells as it left them. The moduli, the formation energy and any dielectric constant are VASP's, of the cells as VASP had left them. A cell counts as relaxed if no force is over 0.15 eV/Å. A learned potential proposes how the ions follow a strain or a field, and directions in which it slides are pinned. That can leave one cell's modulus a fifth too high. The moduli are Voigt's averages, an upper bound. Neighbours are counted within 0.4 Å of the sum of their covalent radii but not across four-membered rings, and their means are over the atoms. The mean bond length averages each kind of bond's median. The formation energy is from the elements' crystals and molecules, whose runs had their own cutoff and k-meshes, with no correction. The electrons' responses are plain r²SCAN's. The spectrum is our DFT code's, of independent electrons on a 2×2×2 mesh, with the empty bands raised by HSE06's shift. Tauc's line is fitted where α is 100,000 to 400,000 per cm. The index is at 1550 nm, from that spectrum alone. The index leaves out the defects' absorption, below the Tauc gap or under 0.25 eV in r²SCAN. From that cut up to the foot of the range of Tauc's fit, or to 0.2 eV above the cut if that is higher, ε₂ is capped by a curve of Tauc's form, (1 − cut/E)², which is scaled to meet the spectrum there, so that ε₂ falls to zero with no step. That shape is a choice. The cut, and the share of ε₂ that the cap keeps, are the whole glass's. A nearly gapless cell's index can be a fifth from the others'. In plain r²SCAN this cell's gap is 0.71 eV at Γ, but 0.65 eV on the spectrum's mesh, so a gap at Γ overstates its band gap.", "check_against_measurements": {"summary": "Against measurements on chalcogenide films and glasses, this method's mean error, and its root-mean-square error in a change, were: density 3% low and 4% (32 cases, and 1 with no value); Young's modulus 14% low and 20% (32 cases); index 7% high and 11% (18 cases); dielectric constant κ 4% high and 24% (8 cases, and 2 with no value); Tauc gap 22% low and 29% (27 cases). Over amorphous materials of all sorts, they were 1% high and 2% for 50 bond lengths, and 1% high and 13% for 53 coordination numbers. Between like materials the Tauc gap did no better than predicting no change. There were too few cases to judge dielectric constant κ. No formation energy or thermal conductivity was compared. The check didn't have the cap on the spectrum, or our DFT code's relaxation, spectra and levels, so the errors with those are untested.", "properties": {"density": {"bar": "met", "least_change_taken_as_resolved": "10%"}, "Young's modulus": {"bar": "missed, with an error in a change of 20%, against a bar of 13% and 44% for predicting no change", "least_change_taken_as_resolved": "22%"}, "refractive index": {"bar": "missed, with an error in a change of 11%, against a bar of 3.5% and 22% for predicting no change", "least_change_taken_as_resolved": "13%"}, "mean bond length": {"bar": "missed, with an error in a change of 2.7% among films, against a bar of 2% and 22% for predicting no change", "least_change_taken_as_resolved": "4%"}, "mean coordination number": {"bar": "missed, with an error in a change of 13% (15% among films), against a bar of 10% and 69% for predicting no change", "least_change_taken_as_resolved": "17%"}}, "failed": {"Tauc gap, between like materials": "an error in a change of 29%, against a bar of 9% and 24% for predicting no change"}}, "atoms_in_the_cell": {"As": 30, "Ga": 5, "Sb": 15, "Se": 50}, "density_g_per_cm3": 4.845, "youngs_modulus_gpa": null, "mean_coordination": 2.66, "mean_bond_length_angstrom": 2.512, "formation_energy_ev_per_atom": -0.124, "refractive_index": 3.135, "tauc_gap_ev": 1.267, "bulk_modulus_gpa": null, "shear_modulus_gpa": null, "electronic_dielectric_constant": 9.535, "hse06_gap_between_levels_at_gamma_ev": 1.099, "failures": [], "structure_from_the_learned_potential": {"cubic_cell_side_angstrom": 14.174, "positions_angstrom": {"As": [[3.894, 9.791, 0.111], [1.086, 3.765, 1.7], [8.994, 4.454, 0.228], [5.978, 13.122, 5.587], [12.486, 12.232, 3.888], [10.235, 12.707, 0.821], [6.297, 1.125, 7.704], [1.626, 5.67, 5.068], [4.613, 6.558, 9.807], [4.363, 11.605, 12.704], [13.194, 4.076, 3.117], [4.833, 8.811, 7.166], [11.707, 11.3, 10.037], [1.114, 6.22, 1.147], [5.836, 10.651, 3.11], [10.367, 8.502, 5.466], [0.712, 9.13, 7.045], [3.02, 4.824, 10.717], [13.398, 6.528, 2.754], [2.103, 12.569, 12.337], [12.217, 7.705, 10.0], [8.3, 2.128, 13.842], [7.904, 8.126, 5.639], [6.973, 12.053, 1.393], [5.925, 8.762, 1.467], [8.216, 6.365, 3.931], [3.465, 11.471, 3.148], [9.199, 1.059, 6.239], [5.237, 13.285, 0.127], [0.517, 11.81, 4.991]], "Ga": [[1.583, 8.233, 11.706], [8.032, 2.313, 3.131], [5.978, 4.635, 12.652], [7.968, 4.172, 6.548], [7.783, 12.137, 8.823]], "Sb": [[4.683, 6.102, 7.055], [13.996, 0.358, 9.292], [9.788, 10.569, 11.885], [9.887, 5.146, 10.142], [9.58, 9.991, 3.311], [13.379, 6.38, 13.4], [4.426, 9.241, 9.833], [12.34, 0.769, 3.504], [14.03, 0.516, 0.118], [3.044, 0.726, 5.758], [12.294, 9.826, 2.152], [11.489, 13.955, 6.898], [4.851, 4.525, 3.151], [10.661, 1.489, 10.748], [3.291, 1.426, 10.607]], "Se": [[0.626, 0.59, 2.688], [10.092, 3.263, 5.889], [11.641, 7.082, 1.166], [6.446, 3.134, 4.844], [3.998, 2.025, 7.869], [4.852, 6.841, 4.144], [7.793, 6.453, 7.364], [7.306, 3.127, 8.61], [6.605, 1.744, 1.317], [10.829, 11.739, 5.475], [2.084, 10.187, 1.588], [2.464, 0.624, 13.201], [3.531, 7.829, 13.063], [12.617, 0.061, 11.683], [0.59, 0.528, 6.333], [9.698, 3.884, 2.425], [13.798, 4.356, 5.421], [8.953, 0.26, 4.001], [11.353, 9.429, 8.561], [3.775, 13.552, 2.011], [3.991, 12.586, 6.707], [2.574, 13.15, 10.017], [10.559, 6.305, 4.55], [8.43, 7.887, 2.09], [0.28, 11.525, 7.334], [10.221, 12.916, 9.017], [11.744, 5.925, 8.461], [10.365, 7.296, 11.562], [2.867, 9.27, 5.927], [12.076, 11.384, 0.049], [2.801, 3.642, 4.522], [14.151, 9.385, 4.708], [12.024, 2.079, 8.555], [1.901, 9.773, 9.906], [7.032, 2.61, 11.925], [0.976, 6.049, 10.845], [9.154, 12.989, 12.845], [13.847, 3.101, 14.017], [11.281, 0.751, 1.042], [6.581, 6.361, 11.048], [1.054, 2.506, 9.933], [6.837, 5.459, 0.546], [7.803, 10.267, 10.25], [11.318, 3.754, 11.818], [7.272, 10.136, 14.134], [13.86, 8.9, 12.964], [7.513, 11.626, 6.506], [3.605, 4.393, 12.969], [6.481, 13.939, 9.67], [2.013, 5.931, 7.398]]}}, "structure_relaxed_by_dft": {"cubic_cell_side_angstrom": 14.209, "positions_angstrom": {"As": [[3.968, 9.74, 0.142], [1.051, 3.816, 1.598], [8.998, 4.369, 0.239], [5.954, 13.3, 5.799], [12.546, 12.361, 3.821], [10.233, 12.727, 0.804], [6.267, 1.084, 7.848], [1.614, 5.693, 5.037], [4.604, 6.593, 9.833], [4.426, 11.592, 12.802], [13.215, 4.271, 3.004], [4.87, 8.896, 7.184], [11.74, 11.364, 10.06], [1.126, 6.259, 0.987], [5.841, 10.518, 3.121], [10.436, 8.473, 5.45], [0.666, 9.291, 6.994], [2.959, 4.89, 10.655], [13.494, 6.696, 2.621], [2.191, 12.64, 12.609], [12.304, 7.782, 9.9], [8.247, 2.041, 13.932], [7.98, 8.103, 5.662], [7.045, 11.898, 1.417], [5.984, 8.632, 1.508], [8.322, 6.322, 3.962], [3.478, 11.355, 3.161], [9.268, 1.032, 6.263], [5.359, 13.233, 0.209], [0.563, 12.077, 5.004]], "Ga": [[1.565, 8.345, 11.669], [8.021, 2.278, 3.205], [5.93, 4.6, 12.692], [8.019, 4.136, 6.555], [7.791, 12.128, 8.867]], "Sb": [[4.693, 6.172, 7.037], [14.009, 0.377, 9.511], [9.837, 10.594, 11.912], [9.973, 5.174, 10.028], [9.625, 9.971, 3.307], [13.393, 6.425, 13.321], [4.449, 9.288, 9.833], [12.22, 0.825, 3.435], [14.034, 0.569, 0.081], [3.052, 0.724, 5.893], [12.27, 9.69, 2.053], [11.565, 13.947, 6.862], [4.913, 4.533, 3.2], [10.553, 1.496, 10.657], [3.255, 1.498, 10.978]], "Se": [[0.514, 0.671, 2.616], [10.166, 3.239, 5.939], [11.61, 7.163, 1.065], [6.444, 3.096, 4.929], [4.021, 1.991, 8.027], [4.931, 6.868, 4.174], [7.844, 6.409, 7.396], [7.42, 3.025, 8.643], [6.569, 1.711, 1.411], [10.976, 11.735, 5.466], [2.117, 10.102, 1.605], [2.606, 0.693, 13.477], [3.542, 7.899, 12.965], [12.375, 0.01, 11.728], [0.624, 0.657, 6.429], [9.678, 3.851, 2.476], [13.782, 4.444, 5.33], [9.061, 0.241, 3.999], [11.363, 9.516, 8.536], [3.899, 13.456, 2.109], [4.043, 12.592, 6.895], [2.586, 13.257, 10.293], [10.68, 6.295, 4.481], [8.492, 7.86, 2.095], [0.263, 11.699, 7.345], [10.248, 12.915, 8.966], [11.814, 6.002, 8.358], [10.47, 7.279, 11.485], [2.899, 9.394, 5.973], [12.048, 11.373, 0.025], [2.8, 3.654, 4.473], [0.083, 9.654, 4.64], [12.094, 2.022, 8.566], [1.927, 9.864, 9.861], [6.947, 2.537, 12.031], [0.919, 6.139, 10.862], [9.062, 12.949, 12.876], [13.8, 3.155, 13.987], [11.293, 0.751, 0.915], [6.548, 6.336, 11.11], [0.973, 2.524, 10.276], [6.848, 5.397, 0.547], [7.832, 10.264, 10.295], [11.32, 3.732, 11.735], [7.265, 10.019, 14.113], [13.834, 8.959, 12.895], [7.569, 11.773, 6.516], [3.522, 4.345, 12.906], [6.51, 13.913, 9.775], [2.02, 6.018, 7.361]]}}, "structure_as_vasp_had_left_it": {"cubic_cell_side_angstrom": 14.21, "positions_angstrom": {"As": [[3.98, 9.764, 0.134], [1.062, 3.804, 1.6], [9.017, 4.402, 0.255], [5.937, 13.153, 5.726], [12.556, 12.353, 3.829], [10.235, 12.737, 0.819], [6.298, 1.086, 7.78], [1.598, 5.649, 5.043], [4.605, 6.569, 9.841], [4.434, 11.602, 12.771], [13.214, 4.247, 3.0], [4.861, 8.882, 7.191], [11.747, 11.375, 10.073], [1.129, 6.255, 1.004], [5.836, 10.583, 3.121], [10.415, 8.494, 5.476], [0.646, 9.261, 7.003], [2.961, 4.87, 10.699], [13.497, 6.681, 2.646], [2.184, 12.625, 12.559], [12.318, 7.789, 9.926], [8.286, 2.068, 13.931], [7.956, 8.115, 5.661], [7.041, 11.956, 1.407], [6.0, 8.67, 1.526], [8.324, 6.329, 3.968], [3.467, 11.405, 3.14], [9.259, 1.042, 6.277], [5.35, 13.267, 0.171], [0.57, 12.062, 5.024]], "Ga": [[1.569, 8.332, 11.696], [8.032, 2.288, 3.207], [5.946, 4.61, 12.71], [7.997, 4.149, 6.558], [7.795, 12.126, 8.862]], "Sb": [[4.687, 6.153, 7.027], [13.983, 0.372, 9.505], [9.841, 10.598, 11.928], [9.956, 5.199, 10.044], [9.619, 10.0, 3.329], [13.383, 6.422, 13.343], [4.449, 9.268, 9.847], [12.247, 0.824, 3.442], [14.042, 0.558, 0.064], [3.071, 0.676, 5.854], [12.276, 9.699, 2.088], [11.569, 13.969, 6.87], [4.895, 4.519, 3.179], [10.534, 1.519, 10.657], [3.267, 1.474, 10.888]], "Se": [[0.532, 0.662, 2.606], [10.15, 3.252, 5.952], [11.608, 7.162, 1.094], [6.434, 3.103, 4.915], [4.024, 1.964, 7.977], [4.904, 6.851, 4.177], [7.826, 6.425, 7.401], [7.364, 3.051, 8.639], [6.597, 1.712, 1.397], [10.978, 11.75, 5.477], [2.117, 10.143, 1.583], [2.584, 0.686, 13.406], [3.554, 7.897, 12.99], [12.371, 0.034, 11.729], [0.63, 0.591, 6.378], [9.695, 3.865, 2.491], [13.766, 4.396, 5.335], [9.05, 0.244, 4.015], [11.374, 9.519, 8.556], [3.889, 13.5, 2.071], [4.051, 12.542, 6.907], [2.57, 13.237, 10.234], [10.678, 6.313, 4.506], [8.494, 7.882, 2.107], [0.243, 11.67, 7.356], [10.251, 12.922, 8.971], [11.811, 6.019, 8.376], [10.479, 7.297, 11.513], [2.887, 9.385, 5.983], [12.051, 11.377, 0.044], [2.797, 3.613, 4.476], [0.072, 9.617, 4.651], [12.084, 2.044, 8.565], [1.922, 9.851, 9.88], [6.98, 2.557, 12.03], [0.916, 6.122, 10.896], [9.071, 12.964, 12.884], [13.823, 3.151, 13.974], [11.3, 0.761, 0.926], [6.551, 6.356, 11.128], [0.995, 2.526, 10.184], [6.854, 5.407, 0.574], [7.827, 10.275, 10.315], [11.312, 3.746, 11.747], [7.278, 10.053, 14.129], [13.841, 8.962, 12.927], [7.59, 11.704, 6.516], [3.541, 4.344, 12.946], [6.519, 13.935, 9.732], [2.011, 5.996, 7.362]]}}, "notes_on_the_results": {"why_null": "Values of youngs_modulus_gpa, bulk_modulus_gpa and shear_modulus_gpa that aren't known to be sound are left out."}, "run_times": ["melt and quench on a learned NEP in LAMMPS, and an anneal on PET-MAD-S 1.6, 6 runs (100 atoms): 1,167 to 1,212 s each on 4 vCPUs (AMD EPYC).", "r²SCAN+rVV10 relaxation in our DFT code, 6 runs (100 atoms): 106 to 225 s each on 8 vCPUs (AMD EPYC, Intel Xeon).", "r²SCAN optical spectrum and HSE06 levels in our DFT code, 6 runs (100 atoms): 108 to 284 s each on 16 vCPUs (AMD EPYC)."]}